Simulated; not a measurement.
{"formula": "LaPd12", "space_group": "I4/mmm", "property": "plasma frequency and Fermi velocity", "method": {"name": "r²SCAN", "program": "The DFT code and BoltzTraP2 26.3.1", "known_error": "In our tests on 28 metals, its plasma frequencies missed the measured ones by 13% in the median and were mostly too high, most of all in the magnets Fe and FeSn, at 1.7 and 2.6 times the measured."}, "notes": ["BoltzTraP2 interpolated the bands from 11146 irreducible k-points. The sums over the Fermi surface are at 300 K, without spin–orbit coupling. The plasma frequency is Drude's, unscreened. All electrons are taken to have one mean free path λ, which isn't calculated. Correlations that make electrons heavier are left out."], "values": {"plasma_frequency_eV": 3.19, "rms_fermi_velocity_1e5_m_per_s": 2.18, "resistivity_times_mean_free_path_1e-16_ohm_m2": 12.6, "lowest_plasma_frequency_eV": 2.86, "highest_plasma_frequency_eV": 3.76, "resistivity_times_mean_free_path_along_best_axis_1e-16_ohm_m2": 9.44, "resistivity_times_mean_free_path_along_worst_axis_1e-16_ohm_m2": 15.2}, "structure": {"cell": {"a": 9.068, "c": 5.243}, "sites": [["La", "2a", 0, 0, 0], ["Pd", "8f", 0.25, 0.25, 0.25], ["Pd", "8i", 0.3519, 0, 0], ["Pd", "8j", 0.2797, 0.5, 0]], "relaxed_in": "r²SCAN", "starting_structure": "a calculated one from the Alexandria database"}, "ground_state": {"method": "r²SCAN", "program": "dft", "energy_above_hull_meV_per_atom": 27, "magnetic_order": "none"}, "notes_on_the_results": {"notes": ["The plasma frequency is 2.86 eV in the ab plane and 3.76 along c, with a root mean square of 3.19. On their own k-mesh, these sums have 1.36 states per eV and atom at the Fermi level.", "The resistivity times λ is 15.2 × 10⁻¹⁶ Ω m² in the ab plane and 9.44 along c, with a harmonic mean of 12.6."]}, "run_times": {"this_property": ["r²SCAN single point with band energies (13 atoms, 256 k-points, bands at 46 k-points): 39 s on 4 vCPUs (Intel Xeon).", "r²SCAN single point with band energies, 36 runs (13 atoms, 256 k-points): from 12 s (bands at 357 k-points) to 97 s (bands at 320 k-points) on 16 vCPUs, summing to 18 min.", "BoltzTraP2, band interpolation and Boltzmann transport, 5 runs (13 atoms): from 4 s (10 bands, 46 irreducible k-points) to 19 s (11 bands, 1,570 irreducible k-points) on 4 vCPUs (AMD EPYC), summing to 42 s.", "BoltzTraP2, band interpolation and Boltzmann transport, 2 runs (13 atoms, 11 bands): 89 s (4,284 irreducible k-points) and 10 min (11,146 irreducible k-points) on 32 vCPUs (Intel Xeon).", "Together these used 11 vCPU-hours."]}}